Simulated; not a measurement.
{"formula": "LiLaTh2N4", "space_group": "Cmcm", "property": "elastic stiffness", "method": {"name": "r²SCAN, from the stresses under strains of about 1% with the atoms relaxed, at 0 K", "program": "dft", "known_error": "In our tests of r²SCAN on semiconductors and insulators without moments, the bulk modulus was typically 6% from the measured one (167 crystals), and the shear modulus 4%, mostly too high (57)."}, "notes": ["The constants are the independent ones, in Voigt's notation, with x along a and y in the plane of a and b.", "The first three moduli are a polycrystal's, as Hill's means of Reuss's and Voigt's bounds, and they give the sound speeds and the Debye temperature. The hydrostatic bulk modulus is a single crystal's, in the limit of zero pressure. The minimum conductivity is Cahill's estimate of what vibrations alone would carry in the same solid fully disordered, at high temperature, and isn't the crystal's.", "An elastically stable crystal can still have unstable vibrations.", "The values leave out spin–orbit coupling.", "The remaining notes are on the crystal's structure and ground state.", "With spin–orbit coupling a gap in r²SCAN is usually too narrow, so it needn't be nearer the real one than the gap without."], "caution": "Some of these results are doubtful; see the notes after them.", "structure": {"cell": {"a": 3.655, "b": 11.86, "c": 11.883}, "sites": [["Li", "4c", 0, 0.167, 0.25], ["La", "4c", 0, 0.9, 0.25], ["Th", "8f", 0, 0.3679, 0.5598], ["N", "4a", 0, 0, 0], ["N", "4c", 0, 0.5471, 0.25], ["N", "8f", 0, 0.2602, 0.1132]], "relaxed_in": "r²SCAN", "starting_structure": "a calculated one from the Alexandria database"}, "values": {"bulk_modulus_GPa": 125, "shear_modulus_GPa": 47.5, "young_modulus_GPa": 126, "poisson_ratio": 0.33, "elastically_stable": true, "elastic_constants_GPa": {"C11": 270, "C12": 59.1, "C13": 72.9, "C22": 216, "C23": 83.8, "C33": 207, "C44": 73.0, "C55": 63.0, "C66": 10.9}, "density_g_per_cm3": 8.59, "hydrostatic_bulk_modulus_GPa": 124, "bulk_modulus_bounds_GPa": [124, 125], "shear_modulus_bounds_GPa": [33.9, 61.2], "universal_anisotropy_index": 4.0, "bulk_over_shear_modulus": 2.62, "young_moduli_along_x_y_z_GPa": [239, 178, 165], "linear_compressibilities_along_x_y_z_per_TPa": [2.3, 2.9, 2.85], "longitudinal_sound_speed_km_per_s": 4.68, "transverse_sound_speed_km_per_s": 2.35, "mean_sound_speed_km_per_s": 2.64, "debye_temperature_K": 311, "minimum_lattice_thermal_conductivity_W_per_m_K": 0.82}, "ground_state": {"method": "r²SCAN", "program": "dft", "energy_above_hull_meV_per_atom": 3, "magnetic_order": "none"}, "notes_on_the_results": {"notes": ["The crystal is so anisotropic that its polycrystal's shear modulus, and what follows from that, is only a rough guide.", "The remaining notes are on the crystal's structure and ground state.", "At its size, the gap in r²SCAN is typically 20 to 40% too narrow, by our tests, and can be under half the real one."]}, "run_times": {"this_property": ["r²SCAN relaxation in a fixed cell for the elastic constants, 7 runs (16 atoms, 192 k-points): from 9 s (2 steps) to 53 s (6 steps) on 16 vCPUs, summing to 4.1 min.", "r²SCAN single point for the elastic constants (16 atoms, 192 k-points): 35 s on 4 vCPUs (Intel Xeon).", "Together these used 68 vCPU-minutes."]}}